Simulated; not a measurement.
{"formula": "SrAg2SiSeS3", "space_group": "P1", "property": "effective masses", "method": {"name": "r²SCAN without spin–orbit coupling or phonons, as the bare bands' conductivity masses, averaged over each edge's carriers at 300 K", "program": "The DFT code and BoltzTraP2 26.3.1", "known_error": "In our tests against HSE06 with spin–orbit coupling, r²SCAN's mean masses were 8% off for the electrons of 12 semiconductors and 13% off for the holes of nine, which were mostly too light."}, "notes": ["A carrier's mass is the harmonic mean over directions.", "The distance to the next band is the least at one k-point, among the states within 0.1 eV of the edge.", "Coordinates of k are in the reciprocal axes of the conventional cell.", "The remaining notes are on the crystal's structure and ground state.", "r²SCAN puts Cu's and Ag's filled d levels too high, so such a compound's gap is typically 0.6 to 1.1 eV too narrow, and can close."], "values": {"electron_mass_mₑ": 0.28, "electron_masses_by_direction_mₑ": {"at 2° from [110]": 0.2, "at 5° from [011]": 0.29, "at 6° from [101]": 0.45}, "electron_density_of_states_mass_mₑ": 0.29, "effective_density_of_conduction_states_at_300_K_per_cm3": 3.9e+18, "conduction_bottom_at": "Γ", "distance_to_the_next_conduction_band_eV": 1.4, "hole_mass_mₑ": 0.43, "hole_masses_by_direction_mₑ": {"at 11° from [110]": 0.32, "at 15° from [011]": 0.39, "at 10° from [101]": 0.75}, "hole_density_of_states_mass_mₑ": 0.44, "effective_density_of_valence_states_at_300_K_per_cm3": 7.4e+18, "valence_top_at": "zone-boundary point k = (0.5, −0.5, 0.5)", "distance_to_the_next_valence_band_eV": 1.61}, "structure": {"cell": {"a": 6.167, "b": 6.19, "c": 6.189, "alpha": 111.87, "beta": 102.84, "gamma": 112.93}, "sites": [["Ag", "1a", 0, 0, 0], ["Ag", "1a", 0.4114, -0.0004, 0.3831], ["Sr", "1a", 0.2029, 0.5058, 0.6864], ["Si", "1a", 0.688, 0.4887, 0.1705], ["Se", "1a", 0.0402, 0.8768, 0.5289], ["S", "1a", 0.352, 0.493, 0.2], ["S", "1a", 0.6769, 0.1353, 0.1571], ["S", "1a", 0.7204, 0.4972, 0.838]], "relaxed_in": "r²SCAN", "starting_structure": "a calculated one from the Open Quantum Materials Database"}, "ground_state": {"method": "r²SCAN", "program": "dft", "energy_above_hull_meV_per_atom": 16, "magnetic_order": "none"}, "run_times": {"this_property": ["r²SCAN single point with band energies, 5 runs (8 atoms, 4×4×4 k-mesh): from 13 s (bands at 260 k-points) to 19 s (bands at 152 k-points) on 16 vCPUs (AMD EPYC), summing to 78 s.", "BoltzTraP2, band interpolation and Boltzmann transport (8 atoms, 2 bands, 577 irreducible k-points): 13 s on 4 vCPUs (AMD EPYC).", "Together these used 22 vCPU-minutes."]}}